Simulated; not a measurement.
{"formula": "ScPuF6", "space_group": "Fm-3m", "property": "band gap", "method": {"name": "HSE06, without phonons or spin–orbit coupling", "program": "dft", "known_error": "We have no test on such magnets, and in our tests on four magnetic dioxides of actinides HSE06 missed the measured gap by 0.3 eV on average."}, "notes": ["Spin–orbit coupling, which is left out, splits a partly filled f shell, and may change this gap markedly.", "The remaining notes are on the crystal's structure and ground state.", "A partly filled 5f shell has several states in r²SCAN, and a calculation can end in one that is up to 0.1 eV per atom above the lowest, with another gap and another ranking of the magnetic orders.", "r²SCAN puts the filled 5f levels of plutonium too high and the empty ones too low, so the real gap may be much wider than r²SCAN's, as it was by 1.5 to 2 eV in our tests of three dioxides.", "r²SCAN can choose the wrong magnetic order, or give one to a crystal that really has none."], "caution": "The crystal's structure or ground state is in some doubt; see the notes after the results.", "structure": {"cell": {"a": 8.624}, "sites": [["Sc", "4a", 0, 0, 0], ["Pu", "4b", 0.5, 0.5, 0.5], ["F", "24e", 0.234, 0, 0]], "relaxed_in": "r²SCAN", "starting_structure": "a calculated one from the Alexandria database"}, "values": {"band_gap_eV": 4.0, "gap_type": "direct", "valence_top_at": "L", "conduction_bottom_at": "L", "least_direct_gap_eV": 4.0, "band_gap_with_spin_orbit_eV": null}, "ground_state": {"method": "r²SCAN", "program": "dft", "energy_above_hull_meV_per_atom": 98, "band_gap_eV": 1.31, "band_gap_with_spin_orbit_eV": 1.05, "magnetic_order": "ferromagnetic", "kind_of_order_is_decided_in_this_method": false}, "notes_on_the_results": {"notes": ["Both edges belong to the majority spin.", "The valence bands are as high at W, to within 0.01 eV.", "HSE06 with spin–orbit coupling isn't set up here for magnets. The change that the coupling makes in r²SCAN would leave a gap of 3.74 eV, but what it does to this partly filled shell there needn't hold in HSE06.", "The remaining notes are on the crystal's structure and ground state.", "The ground state's moments on plutonium are the spins alone, without the orbital moments that spin–orbit coupling brings. The real moments on plutonium, and their order, may be quite different, or they may vanish.", "The magnetic order is undecided, since the lowest states are too close to rank with confidence.", "A distortion to a lower symmetry strains the crystal by up to 0.5% and shifts atoms by up to 0.02 Å, which is averaged out in the structure that is given.", "A run with spin–orbit coupling can settle in several states, so it was started both afresh and from the saved density of a run without the coupling. The start from the density gives the values with the coupling, since it ended 20 meV per Pu atom below the fresh start, which had a gap of 1.06 eV. These starts can't rule out a still lower state. Each run that read the density was on the DFT code, and its time includes a repeat of the run that saved it."]}, "run_times": {"this_property": ["HSE06 single point with band energies, 2 runs (8 atoms, 75 k-points, bands at 6 k-points, spin-polarised): 2.2 to 2.7 min each on 16 vCPUs (Intel Xeon).", "PBEsol+U single point, 2 runs (8 atoms, 16 k-points, spin-polarised): 6 s each on 4 vCPUs (Intel Xeon).", "PBEsol+U search for the lowest filling of the orbitals (8 atoms, 16 k-points, spin-polarised, light settings): 24 s on 4 vCPUs (Intel Xeon).", "Together these used 81 vCPU-minutes."]}}